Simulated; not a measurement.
{"material": "Ru(0001) on ZrC(001) (rock salt structure)", "family": "metal films on conducting carbides and nitrides", "design": {"metal": "Ru(0001)", "substrate": "ZrC(001)"}, "interface": "Ru(0001) on ZrC(001) (rock salt structure)", "metal_structure": "hcp", "model": "A clean film on a clean face, at 0 K. It is strained to a common cell with at least six of its atoms to a layer, and never to a smaller one or a multiple of that, even where the two lattices match, so it usually meets the face at many different sites. The work of adhesion is the work to part them, or twice the metal's surface energy if that is less. The contact angle follows from it by the Young–Dupré equation.", "method": "r²SCAN+rVV10 with PAW at 450 eV, in the DFT code. The learned potential PET-MAD searched for the face's reconstruction and the film's placing, and DFT relaxed the lowest that it found, with the ceramic's lower half held and the film's outer layers rigid. There is no dipole correction. Each material's crystal and surface energy, and an insulator's band edges, were calculated once beforehand, and aren't among this design's timed runs.", "check_against_measurements": {"summary": "The work of adhesion was compared with published wetting, mostly read at second hand (Samsonov 1980, Xiao 1996, Nicholas 1998, Frage 2002, and others). Nearly all is of liquid drops, whose works were divided by 0.78, the median ratio of the liquids' measured tensions to the calculated surface energies. Only six pairs on these crystals were scored, too few for a verdict. Changes between Ag, Cu, Co and Ni on TiN were 0.89 J/m² off, against 1.68 for predicting none. The one change of substrate was 2.7 J/m² off, against a single doubtful angle for Co on ZrN, so the least change is supported only for a change of metal. On TiN and TiC, Ag, Cu, Co and Sn came out 0.5 to 1.2 J/m² too high. Pairs that reacted in the laboratory or were disputed were left out, though some are allowed here, such as Co on TiC. The angle was not scored, and the height is unchecked. Those six are all on the rock salt structure. Two that were found later, Cu on Mo₂C and Ag on Ti₂SnC, were missed by 0.1 and 0.2 J/m². The second was calculated to wet fully, so its value is just twice silver's surface energy. The other structures are unchecked, as are films of Sb, Bi and compounds.", "properties": {"work of adhesion": {"bar": "missed, with an error in a change of 1.30 J/m² where at most 0.45 was allowed, on 4 independent changes where 8 were needed", "least_change_taken_as_resolved": "1.5 J/m²"}}}, "work_of_adhesion_J_per_m2": 3.42, "work_to_part_J_per_m2": 3.42, "work_to_part_before_sides_relax_J_per_m2": 4.36, "work_to_part_by_PET_MAD_J_per_m2": 2.81, "given_back_as_sides_relax_J_per_m2": {"film": 0.33, "ceramic": 0.61}, "contact_angle_degrees": 87, "metal_surface_energy_J_per_m2": 3.24, "ceramic_surface_energy_mean_of_both_faces_J_per_m2": 2.0, "first_layer_above_highest_ceramic_atom_angstrom": 1.56, "first_layer_to_nearest_ceramic_atom": {"Ru–Zr": {"least_angstrom": 2.55, "mean_angstrom": 2.76, "film_atoms": 14, "film_atoms_near_the_least": 12, "near_means_within_angstrom": 0.35}, "Ru–C": {"least_angstrom": 2.12, "mean_angstrom": 2.35, "film_atoms": 14, "film_atoms_near_the_least": 12, "near_means_within_angstrom": 0.35}}, "in_the_top_angstrom_of_a_cell_of_the_bare_face": "1 C and 1 Zr", "area_angstrom2": 88.5, "film_principal_strains": [0.0073, -0.003], "angle_as_laid_between_film_shortest_in_plane_bond_and_face_shortest_repeat_degrees": 15.3, "k_mesh": [5, 2, 1], "structure_relaxed_by_PET_MAD": {"cell_angstrom": [[3.326, 3.326, 0.0], [-13.302, 13.302, 0.0], [0.0, 0.0, 26.746]], "elements": ["Zr", "Zr", "Zr", "Zr", "Zr", "Zr", "Zr", "Zr", "C", "C", "C", "C", "C", "C", "C", "C", "Zr", "Zr", "Zr", "Zr", "Zr", "Zr", "Zr", "Zr", "C", "C", "C", "C", "C", "C", "C", "C", "Zr", "Zr", "Zr", "Zr", "Zr", "Zr", "Zr", "Zr", "C", "C", "C", "C", "C", "C", "C", "C", "Zr", "Zr", "Zr", "Zr", "Zr", "Zr", "Zr", "Zr", "C", "C", "C", "C", "C", "C", "C", "C", "Ru", "Ru", "Ru", "Ru", "Ru", "Ru", "Ru", "Ru", "Ru", "Ru", "Ru", "Ru", "Ru", "Ru", "Ru", "Ru", "Ru", "Ru", "Ru", "Ru", "Ru", "Ru", "Ru", "Ru", "Ru", "Ru", "Ru", "Ru", "Ru", "Ru", "Ru", "Ru", "Ru", "Ru", "Ru", "Ru", "Ru", "Ru", "Ru", "Ru", "Ru", "Ru", "Ru", "Ru", "Ru", "Ru", "Ru", "Ru", "Ru", "Ru", "Ru", "Ru", "Ru", "Ru", "Ru", "Ru"], "positions_angstrom": [[-8.314, 11.639, 5.564], [-11.639, 11.639, 5.564], [-4.988, 8.314, 5.564], [-8.314, 8.314, 5.564], [-1.663, 4.988, 5.564], [-4.988, 4.988, 5.564], [1.663, 1.663, 5.564], [-1.663, 1.663, 5.564], [-6.651, 13.301, 5.5], [-9.976, 13.301, 5.5], [-3.325, 9.976, 5.5], [-6.651, 9.976, 5.5], [0.0, 6.65, 5.5], [-3.325, 6.65, 5.5], [-9.976, 16.627, 5.5], [0.0, 3.324, 5.5], [-9.977, 9.977, 7.834], [-9.977, 13.302, 7.834], [-6.651, 6.651, 7.834], [-6.651, 9.977, 7.834], [-3.326, 3.326, 7.834], [-3.326, 6.651, 7.834], [0.0, 0.0, 7.834], [-0.0, 3.326, 7.834], [-8.314, 11.639, 7.834], [-11.639, 11.639, 7.834], [-4.988, 8.314, 7.834], [-8.314, 8.314, 7.834], [-1.663, 4.988, 7.834], [-4.988, 4.988, 7.834], [1.663, 1.663, 7.834], [-1.663, 1.663, 7.834], [-8.323, 11.634, 10.188], [-11.657, 11.652, 10.193], [-4.975, 8.295, 10.192], [-8.318, 8.303, 10.188], [-1.666, 5.004, 10.176], [-4.972, 4.998, 10.064], [1.674, 1.678, 10.064], [-1.646, 1.658, 10.176], [-9.98, 9.958, 10.199], [-10.002, 13.317, 10.178], [-6.634, 6.623, 10.177], [-6.666, 9.969, 10.198], [-3.34, 3.347, 10.173], [-3.308, 6.649, 10.232], [0.003, 0.013, 10.232], [0.023, 3.308, 10.172], [-6.67, 13.32, 12.469], [-9.955, 13.272, 12.452], [-3.353, 9.995, 12.45], [-6.629, 9.953, 12.469], [0.073, 6.622, 12.439], [-3.222, 6.721, 12.535], [-9.905, 16.73, 12.536], [-0.027, 3.396, 12.438], [-8.401, 11.644, 12.596], [-11.699, 11.615, 12.516], [-5.008, 8.25, 12.516], [-8.304, 8.221, 12.592], [-1.658, 4.945, 12.521], [-4.805, 5.036, 13.409], [1.714, 1.844, 13.41], [-1.702, 1.664, 12.521], [-6.661, 12.542, 15.024], [-4.084, 13.289, 15.022], [-8.504, 14.55, 14.625], [-5.822, 15.142, 14.771], [-10.52, 16.289, 15.016], [-7.867, 17.089, 14.9], [-12.26, 18.272, 14.701], [-9.713, 18.91, 14.9], [-14.342, 20.213, 14.9], [-11.652, 20.991, 14.7], [-16.163, 22.059, 14.9], [-13.636, 22.73, 15.014], [-18.108, 24.106, 14.768], [-15.376, 24.748, 14.624], [-7.067, 14.124, 16.925], [-4.472, 14.809, 17.027], [-8.938, 15.94, 16.972], [-6.314, 16.688, 16.911], [-10.896, 17.893, 16.978], [-8.266, 18.56, 17.043], [-12.74, 19.771, 16.877], [-10.155, 20.512, 16.878], [-14.691, 21.66, 17.043], [-12.033, 22.356, 16.977], [-16.565, 23.612, 16.91], [-13.987, 24.313, 16.972], [-5.14, 12.153, 17.027], [-15.802, 26.185, 16.923], [-6.669, 12.566, 19.118], [-4.056, 13.279, 19.118], [-8.569, 14.466, 19.118], [-5.956, 15.179, 19.118], [-10.47, 16.367, 19.118], [-7.857, 17.079, 19.118], [-12.37, 18.267, 19.118], [-9.757, 18.98, 19.118], [-14.27, 20.167, 19.118], [-11.657, 20.88, 19.118], [-16.17, 22.068, 19.118], [-13.558, 22.78, 19.118], [-18.071, 23.968, 19.118], [-15.458, 24.68, 19.118], [-7.065, 14.07, 21.246], [-4.452, 14.783, 21.246], [-8.965, 15.971, 21.246], [-6.352, 16.683, 21.246], [-10.866, 17.871, 21.246], [-8.253, 18.584, 21.246], [-12.766, 19.771, 21.246], [-10.153, 20.484, 21.246], [-14.666, 21.672, 21.246], [-12.053, 22.384, 21.246], [-16.566, 23.572, 21.246], [-13.954, 24.285, 21.246], [-5.165, 12.17, 21.246], [-15.854, 26.185, 21.246]]}, "structure_relaxed_by_DFT": {"cell_angstrom": [[3.326, 3.326, 0.0], [-13.302, 13.302, 0.0], [0.0, 0.0, 26.746]], "elements": ["Zr", "Zr", "Zr", "Zr", "Zr", "Zr", "Zr", "Zr", "C", "C", "C", "C", "C", "C", "C", "C", "Zr", "Zr", "Zr", "Zr", "Zr", "Zr", "Zr", "Zr", "C", "C", "C", "C", "C", "C", "C", "C", "Zr", "Zr", "Zr", "Zr", "Zr", "Zr", "Zr", "Zr", "C", "C", "C", "C", "C", "C", "C", "C", "Zr", "Zr", "Zr", "Zr", "Zr", "Zr", "Zr", "Zr", "C", "C", "C", "C", "C", "C", "C", "C", "Ru", "Ru", "Ru", "Ru", "Ru", "Ru", "Ru", "Ru", "Ru", "Ru", "Ru", "Ru", "Ru", "Ru", "Ru", "Ru", "Ru", "Ru", "Ru", "Ru", "Ru", "Ru", "Ru", "Ru", "Ru", "Ru", "Ru", "Ru", "Ru", "Ru", "Ru", "Ru", "Ru", "Ru", "Ru", "Ru", "Ru", "Ru", "Ru", "Ru", "Ru", "Ru", "Ru", "Ru", "Ru", "Ru", "Ru", "Ru", "Ru", "Ru", "Ru", "Ru", "Ru", "Ru", "Ru", "Ru"], "positions_angstrom": [[-8.314, 11.639, 5.564], [-11.639, 11.639, 5.564], [-4.988, 8.314, 5.564], [-8.314, 8.314, 5.564], [-1.663, 4.988, 5.564], [-4.988, 4.988, 5.564], [1.663, 1.663, 5.564], [-1.663, 1.663, 5.564], [-6.651, 13.301, 5.5], [-9.976, 13.301, 5.5], [-3.325, 9.976, 5.5], [-6.651, 9.976, 5.5], [0.0, 6.65, 5.5], [-3.325, 6.65, 5.5], [-9.976, 16.627, 5.5], [0.0, 3.324, 5.5], [-9.977, 9.977, 7.834], [-9.977, 13.302, 7.834], [-6.651, 6.651, 7.834], [-6.651, 9.977, 7.834], [-3.326, 3.326, 7.834], [-3.326, 6.651, 7.834], [0.0, 0.0, 7.834], [0.0, 3.326, 7.834], [-8.314, 11.639, 7.834], [-11.639, 11.639, 7.834], [-4.988, 8.314, 7.834], [-8.314, 8.314, 7.834], [-1.663, 4.988, 7.834], [-4.988, 4.988, 7.834], [1.663, 1.663, 7.834], [-1.663, 1.663, 7.834], [-8.314, 11.632, 10.177], [-11.654, 11.652, 10.194], [-4.975, 8.299, 10.194], [-8.321, 8.314, 10.177], [-1.672, 5.008, 10.182], [-4.975, 4.997, 10.074], [1.671, 1.676, 10.074], [-1.643, 1.653, 10.182], [-9.974, 9.965, 10.177], [-10.002, 13.322, 10.176], [-6.631, 6.625, 10.176], [-6.662, 9.979, 10.177], [-3.345, 3.352, 10.169], [-3.31, 6.654, 10.201], [0.004, 0.015, 10.201], [0.027, 3.306, 10.169], [-6.657, 13.324, 12.455], [-9.962, 13.27, 12.464], [-3.358, 9.991, 12.464], [-6.629, 9.97, 12.455], [0.051, 6.623, 12.447], [-3.242, 6.719, 12.528], [-9.908, 16.711, 12.528], [-0.027, 3.376, 12.447], [-8.389, 11.642, 12.594], [-11.701, 11.594, 12.53], [-5.033, 8.251, 12.53], [-8.31, 8.239, 12.594], [-1.667, 4.924, 12.524], [-4.871, 4.999, 13.268], [1.674, 1.779, 13.269], [-1.726, 1.657, 12.524], [-6.673, 12.516, 14.975], [-4.11, 13.278, 14.976], [-8.511, 14.537, 14.638], [-5.852, 15.147, 14.767], [-10.549, 16.276, 14.962], [-7.877, 17.096, 14.88], [-12.275, 18.276, 14.695], [-9.712, 18.898, 14.879], [-14.355, 20.216, 14.879], [-11.652, 20.978, 14.695], [-16.157, 22.051, 14.879], [-13.651, 22.704, 14.962], [-18.106, 24.075, 14.768], [-15.391, 24.742, 14.638], [-7.081, 14.089, 16.924], [-4.468, 14.792, 16.993], [-8.96, 15.936, 16.942], [-6.337, 16.675, 16.918], [-10.895, 17.876, 16.942], [-8.267, 18.562, 17.029], [-12.761, 19.764, 16.893], [-10.164, 20.492, 16.893], [-14.691, 21.66, 17.029], [-12.051, 22.358, 16.942], [-16.578, 23.59, 16.918], [-13.991, 24.292, 16.942], [-5.159, 12.157, 16.993], [-15.838, 26.172, 16.924], [-6.679, 12.559, 19.059], [-4.066, 13.271, 19.059], [-8.58, 14.459, 19.059], [-5.967, 15.172, 19.059], [-10.48, 16.359, 19.059], [-7.867, 17.072, 19.059], [-12.38, 18.26, 19.059], [-9.767, 18.972, 19.059], [-14.28, 20.16, 19.059], [-11.668, 20.872, 19.059], [-16.181, 22.06, 19.059], [-13.568, 22.773, 19.059], [-18.081, 23.96, 19.059], [-15.468, 24.673, 19.059], [-7.075, 14.063, 21.187], [-4.462, 14.776, 21.187], [-8.976, 15.963, 21.187], [-6.363, 16.676, 21.187], [-10.876, 17.864, 21.187], [-8.263, 18.576, 21.187], [-12.776, 19.764, 21.187], [-10.163, 20.477, 21.187], [-14.676, 21.664, 21.187], [-12.064, 22.377, 21.187], [-16.577, 23.565, 21.187], [-13.964, 24.277, 21.187], [-5.175, 12.163, 21.187], [-15.864, 26.178, 21.187]]}, "notes_on_the_results": {"warnings": ["The ceramic's top, from which the height is taken, is at its highest C, and 0.76 Å above the bare face's. Of the atoms in its outer 1 Å, 2 of 8 C have risen by 0.76 Å. The rest have kept their heights within 0.1 Å."]}, "run_times": ["search of a film's placings with PET-MAD (120 atoms): 73 s on 16 vCPUs (Intel Xeon).", "r²SCAN+rVV10 relaxation of a slab, 5 runs (56 to 120 atoms): 70 to 515 s each on 16 vCPUs (AMD EPYC, Intel Xeon)."]}